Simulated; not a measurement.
{"series": "O_ad in monolayer MoS₂", "what_changes": "the biaxial strain", "about": "These values are gathered from the members' own records, and the series may have further members that aren't given here. A pair of members is compared in the methods that have both. The methods disagree on it if two put it in opposite orders, each by more than any stated margin, and it's otherwise too close to tell if one is within that margin. Signs are counted likewise. A percentage is null where the mean size is within the margin. Agreement between methods doesn't show that they're right.", "quantities": [{"quantity": "the neutral defect's formation energy, with every element from its own phase, in eV", "methods_and_checks": ["Plane-wave DFT, of single defects or pairs in free-standing monolayers, in cells of 72 to 252 sites at Γ, with no spin–orbit coupling. Each charge's lowest shape and spin was searched for, and charged cells are corrected to a lone defect. HSE06, r²SCAN+rVV10 and rev-vdW-DF2 are relaxed on their own lattices. The screened hybrid, whose exact exchange follows the sheet's screening, is a single point on HSE06's structure. X_Y is X on a site of Y, v a vacancy, ad an adatom and i an interstitial. The levels missed their lab check, by about 15% of the gap against 12 that were measured on substrates, and ordered those no better than chance. HSE06's type of doping was right in 24 of 26 cases. No formation energy was checked against a measurement."], "members": [{"member": "-2%", "HSE06": -0.3, "r²SCAN+rVV10": -0.54, "rev-vdW-DF2": -0.54}, {"member": "0%", "HSE06": -0.34, "r²SCAN+rVV10": -0.57, "rev-vdW-DF2": -0.57}, {"member": "+2%", "HSE06": -0.38, "r²SCAN+rVV10": -0.61, "rev-vdW-DF2": -0.61}, {"member": "+4%", "HSE06": -0.43, "r²SCAN+rVV10": -0.66, "rev-vdW-DF2": -0.66}], "agreement": {"margin": 0.1, "all methods": {"on_each_member's_sign": {"agree": 4, "disagree": 0}, "on_each_pair's_order": {"agree": 1, "disagree": 0, "too_close_to_tell": 5}}, "r²SCAN+rVV10 against HSE06": {"on_each_member's_sign": {"agree": 4, "disagree": 0}, "on_each_pair's_order": {"agree": 1, "disagree": 0, "too_close_to_tell": 5}, "mean_difference": -0.232, "mean_absolute_difference_as_percent_of_the_mean_size": 64.1, "mean_absolute_difference_in_changes_between_members_as_percent_of_their_mean_size": null}, "rev-vdW-DF2 against HSE06": {"on_each_member's_sign": {"agree": 4, "disagree": 0}, "on_each_pair's_order": {"agree": 1, "disagree": 0, "too_close_to_tell": 5}, "mean_difference": -0.232, "mean_absolute_difference_as_percent_of_the_mean_size": 64.1, "mean_absolute_difference_in_changes_between_members_as_percent_of_their_mean_size": null}}}]}